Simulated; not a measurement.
{"formula": "MgPd5Pt6", "space_group": "Immm", "property": "electric field gradients and quadrupole couplings", "method": {"name": "r²SCAN", "program": "our DFT code", "known_error": "In our tests on 74 crystals, 83 quadrupole couplings of various elements lay typically 10% from the measured ones, and within 25% four times in five, though small ones can be far off."}, "notes": ["The gradients are for atoms at rest. Vzz is the tensor's principal value of largest size. A coupling is the size of eQVzz/h, for the isotope's tabulated quadrupole moment Q (Stone, IAEA, INDC(NDS)-0833, 2021). A site's number counts its element's sites in the structure's order. The gradients are calculated with harder PAW data than usual, which can change the gradients at elements other than Pt by about a tenth.", "Spin–orbit coupling is left out, which can move the gradients at and beside Pt. In our tests it moved some heavy elements' by next to nothing, and Bi's in Bi₂Se₃ by over half."], "caution": "Some of these results are doubtful; see the notes after them.", "structure": {"cell": {"a": 3.897, "b": 7.937, "c": 11.71}, "sites": [["Mg", "2a", 0, 0, 0], ["Pd", "2d", 0.5, 0, 0.5], ["Pd", "4i", 0, 0, 0.3336], ["Pd", "4j", 0.5, 0, 0.1627], ["Pt", "4h", 0, 0.2502, 0.5], ["Pt", "8l", 0, 0.2498, 0.1663]], "relaxed_in": "r²SCAN", "starting_structure": "a calculated one from the Alexandria database"}, "values": {"sites": {"Mg": {"Vzz_1e21_V_per_m2": 0.14, "asymmetry": 0.69, "isotope": "25Mg", "quadrupole_coupling_size_MHz": 0.689, "highest_NQR_line_MHz": 0.192}, "Pd1": {"Vzz_1e21_V_per_m2": -2.3, "asymmetry": 0.54, "isotope": "105Pd", "quadrupole_coupling_size_MHz": 36.7, "highest_NQR_line_MHz": 10.5}, "Pd2": {"Vzz_1e21_V_per_m2": 2.52, "asymmetry": 0.33, "isotope": "105Pd", "quadrupole_coupling_size_MHz": 40.2, "highest_NQR_line_MHz": 11.8}, "Pd3": {"Vzz_1e21_V_per_m2": -0.7, "asymmetry": 0.72, "isotope": "105Pd", "quadrupole_coupling_size_MHz": 11.2, "highest_NQR_line_MHz": 3.09}}}, "ground_state": {"method": "r²SCAN", "program": "our DFT code", "energy_above_hull_meV_per_atom": 22, "magnetic_order": "none"}, "notes_on_the_results": {"notes": ["At Pt1, a coarser mesh of k-points changes the gradient by 22%.", "At Pt2, a coarser mesh of k-points changes the gradient by 14%.", "By Löwdin's projections, Pt1's d orbitals hold 9.05 electrons, and dxy + dx²−y² − (dxz + dyz)/2 − dz² is −0.01, with z along the axis of Vzz; Pt2's d orbitals hold 9.02 electrons, and dxy + dx²−y² − (dxz + dyz)/2 − dz² is −0.10, with z along the axis of Vzz. These counts move charge from anions to cations, so they compare only between sites with like neighbours, and to about 0.03 electron. A positive imbalance makes Vzz more positive, but uneven p orbitals, which aren't counted, often outweigh it.", "The gradient at Pd1, Pd2, Pd3, Pt1 and Pt2 is what is left of large parts that cancel. In our repeats of gradients over 0.3 × 10²¹ V/m² that passed our other checks, our DFT code's and VASP's sizes differed by over a quarter at 3 of 36 sites of Pd and 12 of 55 of Pt.", "At Mg, Pd1, Pd2 and Pd3, a coarser mesh of k-points may change the gradient by up to a quarter, or by 0.04 × 10²¹ V/m² where it is small."]}, "run_times": {"this_property": ["Our DFT code, r²SCAN single point with electric field gradients, 2 runs (12 atoms, 800 eV cutoff): 22 s (540 k-points) and 50 s (1,080 k-points) on 16 vCPUs (AMD EPYC).", "Our DFT code, r²SCAN single point (12 atoms, 540 k-points): 19 s on 16 vCPUs (AMD EPYC).", "Together these used 24 vCPU-minutes."]}}